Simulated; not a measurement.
{"material": "amorphous SiO₂/largely crystalline HfO₂ with an oxide layer of 50% Ce and 50% Mg", "family": "dipole layers between amorphous silica and largely crystalline hafnia", "design": {"dopant": "Ce", "codopant": "Mg", "share": 50}, "added_cations_1e14_per_cm2": {"Ce": 3.63, "Mg": 3.63}, "method": "Learned potentials made this structure. NEP89 quenched the two films, and PET-MAD relaxed them, and then, with every mass set to 25 u, melted the middle of the stack at 5000 K, held it at 3200 K for 4.5 ps, cooled it to 1400 K in 9 ps and then to 100 K, and relaxed it. r²SCAN at 500 eV (PAW, Γ point, dipole correction) then relaxed it for up to 12 steps, towards 0.12 eV/Å. Atoms tagged 0 stayed where the potentials put them, and those tagged 2 moved as one body. The undoped stacks' and crystalline oxides' values were calculated beforehand in the DFT code, with the same PAW files. A threshold shift is the vacuum step of a blank, which is the same stack with a layer of HfO₂, less this stack's.", "check_against_measurements": "This method missed its check: for six elements, differences between mean shifts were 0.32 V off, where 0.25 was allowed and predicting no change gives 0.44. That supports a large change's direction, and not its size. The other quantities are unchecked. No measured shift was compared for Ce.", "limits": "There is no silicon channel, gate metal or fixed charge, and the layer was put at the interface by hand. The potentials have no explicit long-range electrostatics. PET-MAD's energies favour large dipoles more than r²SCAN's do, so it probably exaggerates differences between layers. The slab's free faces can set its gap. The melt's height is fixed by an assumed volume for each oxide, which the added thickness mostly repeats.", "note": "This is one small glass. Its step scatters from glass to glass by 0.6 to 1.2 V, depending on the layer, so only the mean of many is a prediction. A state's shares are as the DFT code divides it among the atoms, and another division would give other shares.", "zero_of_the_shifts": "The blank only adds HfO₂ to HfO₂, which should shift nothing, yet its vacuum step lies 0.26 ± 0.05 V from that of the stack with no layer, for an unknown cause. So the zero of these shifts is unsure by about that much, and those from the blank were mostly more negative than the measured ones.", "threshold_shift_of_all_cells_V": {"mean": -0.422, "standard_error": 0.064, "cells": 125, "mean_from_the_stack_with_no_layer": -0.147}, "r2SCAN": {"vacuum_step_hafnia_less_silica_eV": -1.934, "slab_gap_eV": 1.278, "highest_filled_state_shares": {"O": 0.95, "Si": 0.03, "Hf": 0.0, "Ce": 0.0, "Mg": 0.01}, "lowest_empty_state_shares": {"O": 0.04, "Si": 0.0, "Hf": 0.0, "Ce": 0.95, "Mg": 0.0}, "threshold_shift_V": 0.232, "largest_force_left_eV_per_angstrom": 0.06, "dopants": {"Ce": {"effective_coordination_number": 5.54, "oxygen_bond_angstrom": 2.292, "share_of_its_oxygens_on_Si": 0.21, "share_of_its_oxygens_on_Hf": 0.79}, "Mg": {"effective_coordination_number": 4.11, "oxygen_bond_angstrom": 1.994, "share_of_its_oxygens_on_Si": 0.56, "share_of_its_oxygens_on_Hf": 0.5}}, "Si_O_Si_bridges": 40, "oxygens_on_one_Si": 16, "O_O_bonds": 0}, "structure_from_the_learned_potentials": {"cell_angstrom": [10.5, 10.5, 28.0], "elements": "O O O O O Si Si Si Si O Si Si O O O O O O O O Si Si O O Si Si O O O O Si O O Si Si O O Si O O Si Si Si Si O Si O O O O O O Si Si O O O Si O O O O O Si O O O O O Si O O Hf O Hf Hf Hf Hf O O O O O O O O O O O Hf O O O O O O O O O O O O O O Hf Hf Hf O O O O O Hf Hf Hf O O O O O Hf Hf Hf Hf Hf Hf O Hf O Hf Hf O O O O O Hf Hf O O Hf O O O O Ce O O Mg O Ce O Mg O Ce O O O Mg Ce O Mg O O", "tags": "01101001111001001110010101100011110000111111101110000111000000000011100122111121112121122122212112121221121221212121121212212222112211112122211211111111111111111111", "positions_angstrom": [[1.5, 6.109, 8.346], [8.744, 10.328, 11.86], [0.145, 1.776, 11.25], [9.453, 1.032, 5.019], [6.632, 5.256, 12.153], [4.208, 8.184, 6.024], [9.647, 2.476, 5.814], [7.291, 8.673, 13.55], [1.393, 8.621, 12.541], [3.82, 9.371, 10.273], [8.052, 4.953, 9.155], [3.072, 6.487, 8.212], [7.533, 4.379, 7.715], [2.23, 6.43, 14.7], [8.498, 3.562, 5.4], [2.8, 2.696, 7.338], [2.276, 1.664, 9.677], [1.704, 3.879, 11.265], [5.245, 7.406, 11.46], [9.347, 2.106, 7.377], [7.524, 4.675, 6.128], [9.244, 4.387, 14.318], [7.769, 8.031, 7.457], [9.014, 4.199, 12.689], [6.704, 9.218, 7.487], [0.0, 6.639, 8.667], [7.624, 7.832, 12.085], [3.265, 4.152, 5.253], [8.193, 6.123, 5.744], [9.105, 8.671, 5.217], [1.7, 2.263, 11.105], [4.716, 1.545, 13.936], [9.422, 0.394, 9.477], [7.631, 3.95, 11.888], [9.963, 10.041, 5.53], [0.976, 9.902, 5.011], [5.645, 8.907, 6.302], [2.952, 1.328, 8.202], [5.788, 0.627, 10.712], [2.435, 1.612, 12.421], [6.658, 6.669, 11.333], [3.844, 7.855, 10.786], [10.004, 0.329, 11.005], [5.434, 0.289, 14.634], [9.594, 5.298, 8.922], [2.338, 2.895, 5.781], [0.663, 9.689, 11.49], [3.611, 6.689, 9.711], [7.26, 6.263, 9.867], [3.351, 7.867, 7.377], [0.69, 3.065, 5.649], [9.98, 10.101, 7.152], [4.397, 5.188, 5.892], [5.04, 10.293, 9.64], [5.942, 9.139, 8.907], [8.318, 3.462, 15.26], [5.934, 4.643, 5.688], [2.359, 10.478, 5.626], [3.961, 5.355, 7.46], [3.424, 9.337, 5.204], [2.252, 0.192, 7.258], [2.692, 1.472, 5.031], [4.458, 0.77, 8.466], [8.807, 7.499, 6.35], [10.143, 7.243, 7.214], [4.354, 6.725, 5.277], [10.259, 7.626, 9.861], [7.897, 3.8, 10.294], [6.809, 2.718, 12.476], [9.003, 0.622, 7.934], [7.481, 0.161, 7.504], [9.566, 6.668, 19.124], [4.138, 4.875, 22.561], [5.288, 3.124, 22.985], [0.414, 6.525, 17.634], [2.587, 1.121, 14.302], [3.507, 4.787, 15.496], [3.145, 8.107, 15.489], [0.038, 3.134, 22.989], [4.664, 1.539, 17.794], [5.355, 3.94, 15.149], [10.097, 2.914, 19.113], [2.846, 3.132, 22.936], [3.458, 4.534, 13.433], [5.609, 4.876, 21.172], [7.412, 3.016, 18.808], [9.945, 4.835, 17.303], [5.608, 8.377, 21.169], [0.035, 10.133, 22.984], [5.594, 6.744, 17.689], [8.093, 10.132, 22.935], [8.135, 8.381, 20.978], [5.609, 1.379, 21.167], [0.347, 4.095, 14.487], [2.843, 10.129, 22.932], [0.698, 0.942, 15.022], [1.541, 1.118, 17.414], [2.887, 1.384, 20.977], [2.632, 2.816, 15.464], [2.886, 8.383, 20.972], [7.094, 5.684, 16.766], [5.285, 10.128, 22.982], [5.283, 6.626, 22.984], [4.222, 10.058, 19.274], [8.342, 8.267, 18.853], [1.474, 10.134, 21.459], [2.958, 1.226, 18.846], [8.136, 4.88, 20.98], [0.034, 6.63, 22.985], [4.162, 6.761, 19.118], [8.091, 6.634, 22.935], [6.968, 8.364, 17.267], [6.727, 3.128, 21.46], [5.632, 10.246, 17.8], [1.477, 3.134, 21.461], [1.728, 10.038, 19.387], [6.851, 6.824, 19.349], [8.138, 1.383, 20.978], [9.53, 9.985, 18.598], [8.095, 3.131, 22.936], [3.118, 4.988, 18.859], [4.136, 8.377, 22.558], [9.386, 8.381, 22.563], [8.003, 7.202, 15.674], [6.723, 6.628, 21.46], [9.389, 4.88, 22.564], [2.842, 6.633, 22.928], [4.141, 1.378, 22.56], [1.689, 6.614, 19.265], [8.84, 1.478, 18.95], [6.724, 10.129, 21.459], [0.358, 8.383, 21.173], [2.332, 3.147, 19.218], [9.267, 1.474, 16.953], [4.382, 8.622, 17.28], [4.411, 6.595, 15.902], [9.39, 1.383, 22.564], [2.979, 8.485, 18.885], [0.359, 1.386, 21.173], [2.887, 4.878, 20.975], [1.472, 6.632, 21.456], [4.705, 4.662, 17.653], [4.039, 9.978, 15.004], [0.357, 4.882, 21.171], [1.941, 9.271, 13.926], [6.61, 3.399, 16.697], [1.802, 8.231, 17.013], [0.33, 7.406, 12.699], [5.109, 3.354, 13.286], [6.385, 10.064, 13.441], [1.567, 5.351, 12.841], [6.317, 0.531, 15.957], [9.48, 8.194, 11.462], [8.612, 8.873, 14.45], [0.578, 3.023, 16.692], [2.053, 5.088, 17.11], [9.558, 7.901, 16.892], [7.022, 10.208, 19.246], [7.073, 0.842, 11.991], [10.428, 10.165, 16.526], [2.67, 7.751, 11.912], [9.006, 4.652, 19.152], [6.445, 7.622, 14.423], [9.021, 5.954, 14.6]]}, "structure_after_r2SCAN": {"cell_angstrom": [10.5, 10.5, 28.0], "elements": "O O O O O Si Si Si Si O Si Si O O O O O O O O Si Si O O Si Si O O O O Si O O Si Si O O Si O O Si Si Si Si O Si O O O O O O Si Si O O O Si O O O O O Si O O O O O Si O O Hf O Hf Hf Hf Hf O O O O O O O O O O O Hf O O O O O O O O O O O O O O Hf Hf Hf O O O O O Hf Hf Hf O O O O O Hf Hf Hf Hf Hf Hf O Hf O Hf Hf O O O O O Hf Hf O O Hf O O O O Ce O O Mg O Ce O Mg O Ce O O O Mg Ce O Mg O O", "tags": "01101001111001001110010101100011110000111111101110000111000000000011100122111121112121122122212112121221121221212121121212212222112211112122211211111111111111111111", "positions_angstrom": [[1.5, 6.109, 8.346], [8.861, 10.152, 11.799], [0.194, 1.682, 11.304], [9.453, 1.032, 5.019], [6.776, 5.143, 12.119], [4.208, 8.184, 6.024], [9.647, 2.476, 5.814], [7.443, 8.52, 13.477], [1.472, 8.552, 12.532], [3.885, 9.348, 10.314], [8.095, 4.903, 9.13], [3.072, 6.487, 8.212], [7.533, 4.379, 7.715], [2.38, 6.224, 14.552], [8.498, 3.562, 5.4], [2.8, 2.696, 7.338], [2.259, 1.578, 9.662], [1.748, 3.786, 11.17], [5.327, 7.3, 11.443], [9.347, 2.106, 7.377], [7.524, 4.675, 6.128], [9.449, 4.134, 14.15], [7.769, 8.031, 7.457], [9.165, 3.976, 12.536], [6.704, 9.218, 7.487], [0.008, 6.632, 8.651], [7.732, 7.695, 12.023], [3.265, 4.152, 5.253], [8.193, 6.123, 5.744], [9.105, 8.671, 5.217], [1.736, 2.169, 11.09], [4.826, 1.316, 13.814], [9.458, 0.406, 9.474], [7.733, 3.818, 11.806], [9.963, 10.041, 5.53], [0.976, 9.902, 5.011], [5.645, 8.907, 6.302], [2.952, 1.328, 8.202], [5.819, 0.636, 10.687], [2.549, 1.526, 12.357], [6.738, 6.555, 11.303], [3.933, 7.826, 10.803], [10.104, 0.233, 10.966], [5.56, 0.051, 14.462], [9.631, 5.278, 8.927], [2.338, 2.895, 5.781], [0.801, 9.63, 11.464], [3.591, 6.689, 9.727], [7.279, 6.187, 9.819], [3.351, 7.867, 7.377], [0.69, 3.065, 5.649], [9.98, 10.101, 7.152], [4.397, 5.188, 5.892], [5.055, 10.293, 9.63], [5.95, 9.131, 8.908], [8.574, 3.197, 15.115], [5.934, 4.643, 5.688], [2.359, 10.478, 5.626], [3.961, 5.355, 7.46], [3.424, 9.337, 5.204], [2.252, 0.192, 7.258], [2.692, 1.472, 5.031], [4.458, 0.77, 8.466], [8.807, 7.499, 6.35], [10.143, 7.243, 7.214], [4.354, 6.725, 5.277], [10.302, 7.633, 9.834], [7.951, 3.703, 10.211], [6.93, 2.574, 12.387], [9.003, 0.622, 7.934], [7.481, 0.161, 7.504], [9.85, 6.362, 18.906], [4.443, 4.548, 22.332], [5.593, 2.797, 22.756], [0.686, 6.23, 17.415], [2.699, 0.902, 14.195], [3.659, 4.526, 15.266], [3.392, 7.833, 15.347], [0.343, 2.806, 22.76], [4.896, 1.248, 17.588], [5.503, 3.682, 14.959], [10.333, 2.549, 18.791], [3.151, 2.804, 22.707], [3.574, 4.328, 13.241], [5.913, 4.548, 20.942], [7.636, 2.662, 18.552], [10.184, 4.554, 17.066], [5.912, 8.05, 20.94], [0.339, 9.805, 22.755], [5.846, 6.44, 17.504], [8.397, 9.804, 22.706], [8.439, 8.054, 20.748], [5.914, 1.051, 20.937], [0.564, 3.888, 14.287], [3.148, 9.801, 22.703], [0.743, 0.909, 14.78], [1.817, 0.704, 17.056], [3.192, 1.056, 20.748], [2.798, 2.582, 15.323], [3.19, 8.055, 20.743], [7.322, 5.387, 16.526], [5.59, 9.8, 22.753], [5.588, 6.298, 22.755], [4.486, 9.755, 19.06], [8.633, 7.951, 18.639], [1.778, 9.806, 21.23], [3.172, 0.906, 18.586], [8.441, 4.552, 20.751], [0.339, 6.302, 22.756], [4.415, 6.456, 18.905], [8.396, 6.307, 22.706], [7.217, 8.07, 17.094], [7.032, 2.8, 21.23], [5.879, 9.944, 17.617], [1.781, 2.807, 21.232], [1.993, 9.728, 19.165], [7.144, 6.485, 19.121], [8.443, 1.056, 20.749], [9.804, 9.653, 18.314], [8.4, 2.804, 22.707], [3.373, 4.666, 18.644], [4.441, 8.049, 22.329], [9.691, 8.053, 22.334], [8.223, 6.912, 15.501], [7.027, 6.3, 21.231], [9.694, 4.552, 22.335], [3.147, 6.305, 22.699], [4.446, 1.05, 22.331], [1.957, 6.293, 19.056], [9.066, 1.098, 18.701], [7.029, 9.801, 21.23], [0.662, 8.055, 20.944], [2.556, 2.815, 18.974], [9.426, 1.11, 16.7], [4.635, 8.343, 17.057], [4.592, 6.277, 15.758], [9.695, 1.055, 22.335], [3.233, 8.174, 18.672], [0.664, 1.059, 20.944], [3.192, 4.55, 20.746], [1.776, 6.304, 21.227], [5.01, 4.338, 17.538], [4.198, 9.686, 14.773], [0.662, 4.554, 20.942], [1.891, 9.17, 13.989], [6.76, 3.099, 16.507], [2.052, 7.914, 16.843], [0.434, 7.319, 12.62], [5.171, 3.09, 13.085], [6.532, 9.879, 13.279], [1.649, 5.247, 12.712], [6.478, 0.254, 15.764], [9.556, 8.136, 11.446], [8.796, 8.709, 14.343], [0.725, 2.703, 16.471], [2.29, 4.794, 16.915], [9.809, 7.583, 16.652], [7.317, 9.923, 19.026], [7.207, 0.708, 11.871], [10.563, 9.863, 16.128], [2.829, 7.757, 12.008], [9.251, 4.328, 18.895], [6.614, 7.46, 14.352], [9.242, 5.717, 14.375]]}, "run_times": ["melt and quench of 2 cells with the learned potential PET-MAD, 64 runs (164 atoms): 2,116 to 5,305 s each on 4 vCPUs (AMD EPYC, Intel Xeon).", "r²SCAN relaxation, 128 runs (164 atoms): 418 to 20,547 s each on 16 vCPUs (AMD EPYC, Intel Xeon).", "HSE06 single point, 4 runs (164 atoms): 503 to 865 s each on 16 vCPUs (AMD EPYC, Intel Xeon)."]}